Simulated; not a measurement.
{"material": "amorphous Si₇₁B₂₁Ca₈ oxynitride with 20% N", "nominal_atomic_percent": {"B": 7.92, "Ca": 3.02, "N": 12.45, "O": 49.81, "Si": 26.79}, "how_its_cells_were_made": "The learned potential PET-MAD-S 1.6 cooled 6 melts of about 98 atoms (starting temperature 3900 to 4500 K) at 110 to 120 K/ps, with its pressure corrected to DFT's, to 45% of their starting temperature, and then to 300 K in a few ps. VASP, in r²SCAN+rVV10 without spin, then relaxed each glass's atoms and volume at 0 K. Springs kept the hot anions from pairing. So fast a quench leaves more disorder than a real glass has, and the composition may really crystallise or unmix.", "cell": "Number 3 of 6. One cell's values scatter about the glass's.", "atoms_in_the_cell": {"B": 7, "Ca": 3, "N": 13, "O": 50, "Si": 28}, "structure": {"method": "A learned potential's quench, last relaxed in r²SCAN+rVV10 by our DFT code.", "cubic_cell_side_angstrom": 11.138, "positions_angstrom": {"B": [[4.79, 6.59, 9.37], [6.37, 9.26, 1.43], [0.34, 5.97, 9.32], [8.21, 10.22, 8.92], [1.36, 9.84, 9.74], [2.27, 5.57, 4.73], [10.61, 3.59, 2.24]], "Ca": [[8.72, 1.62, 7.77], [3.57, 8.46, 0.64], [0.82, 9.42, 4.09]], "N": [[6.44, 1.49, 0.47], [0.34, 2.43, 9.99], [0.95, 0.74, 4.53], [2.44, 5.37, 6.17], [5.98, 5.31, 3.87], [7.71, 9.66, 1.61], [9.19, 0.86, 0.56], [10.43, 3.57, 0.8], [7.17, 7.64, 4.77], [10.11, 9.58, 1.75], [6.26, 6.87, 9.36], [7.95, 10.2, 5.64], [0.12, 5.71, 7.9]], "O": [[9.05, 10.4, 7.87], [2.34, 1.1, 8.59], [6.7, 5.74, 6.63], [7.92, 9.06, 9.53], [11.03, 2.49, 2.89], [4.4, 3.82, 2.14], [4.68, 3.06, 4.63], [3.17, 5.18, 3.83], [4.18, 11.12, 1.09], [7.64, 0.27, 9.37], [0.97, 5.21, 10.22], [10.43, 4.72, 2.98], [4.64, 6.87, 5.75], [1.59, 3.48, 7.81], [3.43, 10.34, 3.67], [2.63, 10.18, 10.21], [0.8, 0.29, 1.78], [1.24, 9.52, 8.41], [6.85, 8.33, 7.23], [6.89, 1.52, 5.2], [2.52, 9.68, 5.88], [8.35, 7.45, 0.24], [1.63, 8.94, 1.74], [10.74, 7.11, 9.63], [1.06, 6.16, 4.29], [8.63, 0.48, 3.26], [0.35, 9.91, 10.63], [9.52, 6.09, 4.94], [5.25, 9.53, 5.42], [1.94, 3.9, 0.94], [4.75, 0.58, 9.72], [8.56, 6.38, 8.26], [9.75, 8.66, 4.79], [5.99, 8.59, 0.28], [9.99, 8.19, 7.17], [0.03, 1.49, 7.33], [4.3, 0.74, 5.66], [3.79, 10.08, 7.95], [3.74, 2.3, 0.18], [8.97, 7.29, 2.69], [3.94, 7.02, 10.28], [8.69, 2.45, 9.95], [4.38, 5.84, 8.23], [0.08, 4.21, 5.64], [5.38, 9.37, 2.37], [9.43, 1.31, 5.57], [10.86, 10.36, 6.11], [2.54, 2.02, 2.63], [2.73, 7.62, 7.46], [5.42, 0.83, 3.28]], "Si": [[3.41, 0.01, 9.11], [3.17, 3.02, 1.51], [5.31, 1.62, 4.71], [7.05, 6.78, 7.82], [3.89, 10.37, 5.25], [11.03, 0.81, 5.78], [8.87, 8.36, 1.5], [4.58, 10.78, 2.6], [6.1, 6.27, 5.16], [3.62, 6.36, 6.91], [7.13, 7.93, 10.39], [0.74, 3.84, 11.02], [0.53, 9.93, 1.15], [10.01, 2.22, 10.97], [4.89, 1.16, 0.11], [10.81, 5.27, 4.44], [8.91, 10.87, 1.84], [4.65, 4.41, 3.64], [8.16, 0.54, 4.81], [7.76, 1.23, 10.74], [10.05, 6.93, 8.12], [1.04, 4.7, 6.9], [1.08, 2.1, 8.46], [9.49, 9.51, 6.36], [1.07, 1.38, 3.0], [2.53, 9.18, 7.45], [8.8, 7.42, 4.3], [6.75, 8.98, 5.73]]}}, "density": {"method": "The volume that VASP's r²SCAN+rVV10 gave after the learned potential's quench.", "known_error": "It was 4% from the measured density (root mean square) in 45 oxide glasses and dense films.", "g_per_cm3": 2.36}, "thermal_conductivity": {"method": "Calculated by the harmonic theory of Allen and Feldman, in r²SCAN+rVV10 without spin, by our plane-wave PAW DFT code. That relaxed the cell's atoms again at its volume, to 0.003 eV/Å, and found its force constants by perturbation theory, at 500 eV and Γ. They were interpolated to 4×4×4 wavevectors, with the long-ranged forces of the Born charges. A mode's diffusivity sums its couplings to the others by the heat flux, and we gave that sum's delta function a Gaussian's standard deviation of 1.6 meV, which is four spacings of the lower half of the modes. The modes have Bose–Einstein statistics, and the structure is frozen at every temperature. Anharmonicity, the long free paths of sound waves, any electrons' heat and a film's interfaces are left out.", "known_error": "It usually reads low, and it failed its check on films. For about 55 bulk oxide glasses at room temperature, it gave a median 0.8 of the measured value, and 0.65 to 1.1 for eight in ten. About a quarter of those were measured as diffusivities, which we multiplied by our own heat capacities. For 19 oxide and nitride films the median was 0.8 too, but that range was 0.5 to 1.6, and it predicted the changes between one laboratory's films no better than assuming none. In–Zn and In–Ga–Zn oxides read 0.45 to 0.75, and no oxide of Hf or Zr could be checked. Other temperatures are nearly unchecked, and the cold values can be much lower still, as Si₃N₄'s was at 100 K.", "at_300_k_w_per_m_k": 0.796, "along_x_y_and_z_at_300_k_w_per_m_k": [0.781, 0.64, 0.968], "by_temperature_w_per_m_k": {"100 K": 0.372, "150 K": 0.531, "200 K": 0.646, "250 K": 0.731, "300 K": 0.796, "400 K": 0.886, "500 K": 0.943, "600 K": 0.981}}, "dielectric_response": {"method": "Perturbation theory in r²SCAN+rVV10 by our DFT code, on a shifted 2×2×2 mesh, with the ions' part from the harmonic modes at Γ. One soft mode can dominate that part in a cell.", "known_error": "These weren't themselves checked against measurements. In 356 oxide cells both constants were a median 2% above those of a method in VASP, whose static constant erred by about 25% against measured oxides. That one was 1.6 to 1.8 times too high for five of nine films with much La or Zr, and only 0.4 to 0.6 of the four highest measured constants, those of Nb₂O₅, SrTa₂O₆, LaLuO₃ and a bismuth borate.", "electronic_dielectric_constant": 2.49, "static_dielectric_constant": 5.07, "mean_born_charges_e": {"B": 2.13, "Ca": 2.38, "N": -1.96, "O": -1.69, "Si": 3.14}}, "run_times": ["r²SCAN+rVV10 relaxation, perturbation theory with a field and Allen–Feldman sums in our DFT code (101 atoms): 436 s on 16 vCPUs (AMD EPYC)."]}